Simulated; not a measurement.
{"formula": "TaW3B4", "space_group": "Pmm2", "property": "orbital make-up of the electronic states", "method": {"name": "r²SCAN, with Löwdin's projections of the states", "program": "our DFT code", "known_error": "In our tests on 61 crystals, our DFT code and VASP agreed within 0.05 eV on a centre and 1 point on a share nine times in ten, but another choice of orbitals often changes a share by 10 to 60% of itself, and typically moves a centre by 0.1 eV, or by 0.3 for an early metal's d and 0.7 for a metal's p."}, "notes": ["Our DFT code projects the states on free atoms' orbitals, made orthogonal by Löwdin's method, and our own script averages over energy, so counts and shares are approximate.", "A shell's centre is the mean energy of the middle 80% of its filled states, over all its element's atoms, and its marks are the means around their 10% and 90% points. Its count includes its share of the bonds, so a formally empty shell has one too.", "Energies are from the Fermi level, and states are counted down to −17 eV. A shell may have gaps between its marks, so its centre is a mean and needn't be a level. Weight in a distant band can pull a mark far out, and the centre too.", "Densities of states are of both spins, and are converged to about 5%, except beside narrow peaks and in dips. Those at the Fermi level are averaged over about 0.1 eV, so beside a steep edge they take in its tail.", "The rest of the states lies in shells that aren't named, such as most elements' outer s, or in no orbital, as between the atoms. Most metals' empty p shells aren't projected on, so their neighbours' counts and shares take in part of that weight.", "These states are calculated without spin–orbit coupling, which would split Ta 5d and W 5d."], "structure": {"cell": {"a": 3.097, "b": 3.194, "c": 8.529}, "sites": [["Ta", "1a", 0, 0, 0], ["W", "1b", 0, 0.5, 0.5003], ["W", "1c", 0.5, 0, 0.2927], ["W", "1d", 0.5, 0.5, 0.7864], ["B", "1a", 0, 0, 0.705], ["B", "1b", 0, 0.5, 0.2077], ["B", "1c", 0.5, 0, 0.5823], ["B", "1d", 0.5, 0.5, 0.0894]], "relaxed_in": "r²SCAN", "starting_structure": "a calculated one from the Materials Project"}, "values": {"filled_shells": {"Ta 5d": {"electrons_per_atom": 4.0, "centre_eV": -4.12, "lower_mark_eV": -8.6, "upper_mark_eV": -1.0}, "W 5d": {"electrons_per_atom": 4.9, "centre_eV": -4.28, "lower_mark_eV": -8.5, "upper_mark_eV": -1.0}, "B 2p": {"electrons_per_atom": 2.5, "centre_eV": -6.01, "lower_mark_eV": -10.3, "upper_mark_eV": -3.1}}, "states_at_the_fermi_level_per_eV_per_atom": 0.31, "mean_states_per_eV_per_atom_in_ranges_from_the_fermi_level": {"−1.5 to 0 eV": 0.27, "−0.3 to 0 eV": 0.3, "0 to 0.3 eV": 0.38, "0 to 1.5 eV": 0.4}, "shares_at_the_fermi_level_percent": {"W 5d": 64, "Ta 5d": 19, "B 2p": 13, "the rest": 4}, "states_at_the_fermi_level_per_eV_per_atom_of_its_element": {"Ta 5d": 0.48, "W 5d": 0.53, "B 2p": 0.081}}, "ground_state": {"method": "r²SCAN", "program": "our DFT code", "energy_above_hull_meV_per_atom": 11, "magnetic_order": "none"}, "notes_on_the_results": {"notes": ["Within 1.5 eV of the Fermi level the density of states, per eV and atom and averaged over about 0.1 eV, is highest (0.47) at the upper end of that range. Within 1.5 eV of the Fermi level it is lowest (0.14) at the lower end of that range."]}, "run_times": {"this_property": ["Our DFT code, r²SCAN single point with density of states (8 atoms, 484 k-points, 3,528-point k-mesh for the density of states): 22 s on 16 vCPUs (AMD EPYC)."]}}